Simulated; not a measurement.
{"material": "Ca on H-terminated diamond(111)", "family": "contacts to diamond", "design": {"semiconductor": "diamond", "face": "(111)", "contact": "Ca", "termination": "H"}, "name": "Ca on H-terminated diamond(111)", "semiconductor": "diamond", "semiconductor_face": "(111)", "contact": "Ca", "contact_structure": "fcc", "contact_space_group": "Fm-3m", "spin": "none, so any magnetic order is left out", "terminating_element": "H", "segregated_element": null, "method": "Periodic cells of alternating semiconductor and contact, each with two interfaces and its own orientation of the contact, which takes the strain. The learned potential PET-MAD chose each cell's endings and arrangement. Our DFT code then relaxed all but the semiconductor's middle in r²SCAN (PAW, 480 eV). A barrier joins r²SCAN's Fermi level to the bulk's HSE06 band edges through the electrostatic potential in that middle, with spin–orbit coupling in the valence edge. It and the interface energy are means of the cell's two interfaces. The interface energy is against the bulk semiconductor and the strained contact, whose strain energy is the learned potential's, at the chemical potentials given, which are in the middle of any range that is left free, and against the pure element for any added atoms. That with no reservoir has each cell at the potentials that favour it least, of those that the two crystals allow. A relaxation has settled once its forces are under 0.12 eV/Å and the next step promises under 0.03 eV, or once they are under 0.35 eV/Å and two steps have gained under 0.03 eV.", "check_against_measurements": {"summary": "This method failed its comparison with measurements on such contacts. Against published hole barriers of 38 contacts on bare or terminated diamond, it was 0.62 eV off (root mean square), and 0.31 eV too high on average. The difference between two contacts or terminations was 0.66 eV off, which ties with the 0.67 eV of predicting none. Compounds and interface energies are unchecked. That comparison came before terminated faces were made to keep their order, and a rerun of most of those cases was no better. The calculated gap is 5.30 eV, against a measured 5.47 (as quoted by Baumann and Nemanich, Journal of Applied Physics 83, 2072, 1998). So these values are this method's, and aren't known to be a real contact's.", "properties": {}}, "notes": ["the interface energy includes the added atoms' binding, against their own gas or crystal, so it can be negative", "every interface is clean and at 0 K; the search lets the outer 3 to 4 Å of each crystal mix, which for a reactive metal can take up most or all of the contact, as that may be only 11 Å thick", "the search is short and can miss the lowest arrangement, and the barriers have no image lowering or band bending", "the k-mesh is shifted to leave out the zone's centre, so states at a band's very edge aren't sampled; a negative barrier means that the Fermi level lies in the band, and its size is rough", "VASP supplied the band edges' small steps from the k-mesh to the true extrema, and the spin–orbit shift", "each face has one terminating atom for each of its outer atoms, and the search favoured arrangements that keep that layer on it under the contact"], "electron_barrier_eV": 3.79, "hole_barrier_eV": 1.51, "hse06_band_gap_eV": 5.3, "interface_energy_J_per_m2": -0.46, "interface_energy_with_no_reservoir_J_per_m2": -0.46, "values_are": "means over the cells", "cells_without_a_result": 0, "barrier_standard_error_eV": 0.08, "barrier_standard_error_is": "from the 0.14 eV by which such a contact's cells usually scatter", "chemical_potentials_against_the_elements_eV": {"C": 0.0, "Ca": 0.0}, "cells": [{"contact_face": "(111)", "contact_strains_percent": [-2.3, -2.3], "area_angstrom2": 38.4, "formula": "C126H14Ca15", "electron_barrier_eV": 3.84, "hole_barrier_eV": 1.46, "interface_energy_J_per_m2": -0.46, "rough_electron_barriers_at_the_semiconductors_upper_and_lower_faces_from_the_field_in_its_middle_eV": [3.74, 3.93], "k_mesh": [6, 6, 1], "largest_force_eV_per_angstrom": 0.284, "relaxation_settled": true, "thickest_mixed_layer_angstrom": 0.0, "contact_atoms": 15, "contact_atoms_over_3.6_angstrom_from_the_semiconductors": 15, "structure_from_the_learned_potential": {"lattice_angstrom": [[-1.259, 6.541, 0.0], [-5.035, -4.361, 0.0], [-1.745, -4.513, 37.988]], "species": ["Ca", "Ca", "Ca", "H", "H", "H", "H", "H", "H", "H", "C", "C", "C", "C", "C", "C", "C", "C", "C", "C", "C", "C", "C", "C", "C", "C", "C", "C", "C", "C", "C", "C", "C", "C", "C", "C", "C", "C", "C", "C", "C", "C", "C", "C", "C", "C", "C", "C", "C", "C", "C", "C", "C", "C", "C", "C", "C", "C", "C", "C", "C", "C", "C", "C", "C", "C", "C", "C", "C", "C", "C", "C", "C", "C", "C", "C", "C", "C", "C", "C", "C", "C", "C", "C", "C", "C", "C", "C", "C", "C", "C", "C", "C", "C", "C", "C", "C", "C", "C", "C", "C", "C", "C", "C", "C", "C", "C", "C", "C", "C", "C", "C", "C", "C", "C", "C", "C", "C", "C", "C", "C", "C", "C", "C", "C", "C", "C", "C", "C", "C", "C", "C", "C", "C", "C", "C", "H", "H", "H", "H", "H", "H", "H", "Ca", "Ca", "Ca", "Ca", "Ca", "Ca", "Ca", "Ca", "Ca", "Ca", "Ca", "Ca"], "cartesian_positions_angstrom": [[-4.154, 0.069, -12.583], [-2.894, 3.692, -12.579], [-0.381, 0.79, -12.588], [-2.513, 2.903, -9.552], [-3.774, 0.732, -9.551], [-1.258, 5.089, -9.554], [-1.263, 0.725, -9.551], [-5.04, -1.453, -9.553], [-5.032, 2.905, -9.553], [-2.516, -1.448, -9.553], [-2.518, 2.906, -8.445], [-3.777, 0.727, -8.443], [-1.26, 5.087, -8.447], [-1.26, 0.726, -8.444], [-5.036, 2.907, -8.447], [-5.037, -1.454, -8.446], [-2.518, -1.454, -8.447], [-2.518, 1.453, -7.965], [-1.259, -0.728, -7.965], [-3.777, -0.728, -7.966], [-3.777, 3.634, -7.966], [-5.036, -2.908, -7.966], [-1.259, 3.634, -7.966], [-5.037, 1.453, -7.966], [-2.518, 1.452, -6.417], [-1.259, -0.728, -6.418], [-3.777, -0.727, -6.419], [-5.036, -2.908, -6.419], [-5.036, 1.453, -6.418], [-3.777, 3.634, -6.419], [-1.26, 3.634, -6.418], [-5.036, -4.362, -5.906], [-1.26, 2.18, -5.906], [-3.777, 2.18, -5.906], [-3.777, -2.181, -5.906], [-2.519, 4.36, -5.906], [-5.036, -0.001, -5.906], [-2.518, -0.001, -5.906], [-3.776, -2.18, -4.365], [-1.259, 2.181, -4.365], [-3.776, 2.181, -4.365], [-6.294, 2.18, -4.366], [-2.518, 4.361, -4.365], [-5.036, -0.0, -4.365], [-2.517, -0.001, -4.365], [-5.035, -1.454, -3.853], [-1.259, 5.087, -3.853], [-3.776, 0.726, -3.853], [-5.035, 2.907, -3.852], [-1.258, 0.727, -3.853], [-2.517, 2.907, -3.852], [-2.518, -1.454, -3.852], [-5.036, -1.454, -2.313], [-1.259, 5.088, -2.313], [-3.777, 0.727, -2.313], [-5.036, 2.907, -2.313], [-1.259, 0.727, -2.313], [-2.518, 2.907, -2.313], [-2.518, -1.454, -2.313], [-3.777, -0.727, -1.799], [-5.036, 1.454, -1.799], [-2.518, 1.454, -1.799], [-3.777, 3.634, -1.799], [-5.036, -2.907, -1.799], [-1.259, 3.634, -1.799], [-1.259, -0.727, -1.799], [-3.777, -0.727, -0.257], [-5.036, 1.454, -0.257], [-2.518, 1.454, -0.257], [-3.777, 3.634, -0.257], [-5.036, -2.907, -0.257], [-1.259, 3.634, -0.257], [-1.259, -0.727, -0.257], [-2.518, 0.0, 0.257], [-3.777, 2.18, 0.257], [-1.259, 2.18, 0.257], [-2.518, 4.361, 0.257], [-3.777, -2.18, 0.257], [-5.036, 0.0, 0.257], [-1.259, 6.541, 0.257], [-2.518, 0.0, 1.799], [-3.777, 2.18, 1.799], [-1.259, 2.18, 1.799], [-2.518, 4.361, 1.799], [-3.777, -2.18, 1.799], [-5.036, 0.0, 1.799], [-1.259, 6.541, 1.799], [-1.259, 0.727, 2.313], [-2.518, 2.907, 2.313], [-5.036, -1.454, 2.313], [-1.259, 5.088, 2.313], [-2.518, -1.454, 2.313], [-3.777, 0.727, 2.313], [-5.036, 2.907, 2.313], [-1.259, 0.727, 3.854], [-2.518, 2.906, 3.853], [-5.035, -1.454, 3.852], [-1.259, 5.087, 3.854], [-2.518, -1.454, 3.852], [-3.776, 0.726, 3.852], [-5.035, 2.907, 3.853], [-3.776, 3.634, 4.365], [-5.034, 1.453, 4.366], [-1.259, -0.727, 4.365], [-1.259, 3.633, 4.365], [-2.518, 1.453, 4.366], [-5.034, -2.907, 4.365], [-3.777, -0.727, 4.365], [-3.776, 3.633, 5.906], [-5.035, 1.453, 5.907], [-1.259, -0.727, 5.907], [-2.518, 1.454, 5.906], [-3.776, -0.727, 5.905], [-1.259, 3.634, 5.906], [-5.035, -2.907, 5.906], [-5.035, -4.361, 6.419], [-2.517, 4.36, 6.419], [-2.518, 0.0, 6.418], [-3.776, 2.18, 6.419], [-1.259, 2.18, 6.419], [-5.035, -0.001, 6.418], [-3.776, -2.18, 6.418], [-3.776, -2.181, 7.966], [-5.034, -0.0, 7.966], [-2.517, 0.001, 7.966], [-2.516, 4.36, 7.966], [-6.293, 2.18, 7.966], [-3.776, 2.181, 7.966], [-1.258, 2.18, 7.968], [-2.517, -1.454, 8.442], [-3.776, 0.727, 8.446], [-5.035, -1.454, 8.446], [-5.035, 2.907, 8.445], [-1.258, 5.087, 8.445], [-1.258, 0.726, 8.446], [-2.518, 2.906, 8.446], [-2.516, -1.453, 9.55], [-3.772, 0.727, 9.552], [-5.035, 2.913, 9.552], [-1.263, 5.085, 9.552], [-5.028, -1.445, 9.553], [-1.257, 0.721, 9.553], [-2.522, 2.907, 9.553], [-2.523, -1.511, 12.548], [-1.263, 2.124, 12.555], [-5.039, 1.395, 12.552], [-4.199, -2.964, 15.74], [-2.942, 0.673, 15.739], [-1.684, 4.306, 15.739], [-0.856, -0.072, 18.974], [-4.632, -0.798, 18.973], [-3.376, 2.836, 18.975], [-2.533, -1.532, 22.212], [-1.273, 2.103, 22.207], [-5.052, 1.374, 22.213]]}, "structure_relaxed_in_r2scan": {"lattice_angstrom": [[-1.259, 6.541, 0.0], [-5.035, -4.361, 0.0], [-1.717, -4.517, 38.851]], "species": ["Ca", "Ca", "Ca", "H", "H", "H", "H", "H", "H", "H", "C", "C", "C", "C", "C", "C", "C", "C", "C", "C", "C", "C", "C", "C", "C", "C", "C", "C", "C", "C", "C", "C", "C", "C", "C", "C", "C", "C", "C", "C", "C", "C", "C", "C", "C", "C", "C", "C", "C", "C", "C", "C", "C", "C", "C", "C", "C", "C", "C", "C", "C", "C", "C", "C", "C", "C", "C", "C", "C", "C", "C", "C", "C", "C", "C", "C", "C", "C", "C", "C", "C", "C", "C", "C", "C", "C", "C", "C", "C", "C", "C", "C", "C", "C", "C", "C", "C", "C", "C", "C", "C", "C", "C", "C", "C", "C", "C", "C", "C", "C", "C", "C", "C", "C", "C", "C", "C", "C", "C", "C", "C", "C", "C", "C", "C", "C", "C", "C", "C", "C", "C", "C", "C", "C", "C", "C", "H", "H", "H", "H", "H", "H", "H", "Ca", "Ca", "Ca", "Ca", "Ca", "Ca", "Ca", "Ca", "Ca", "Ca", "Ca", "Ca"], "cartesian_positions_angstrom": [[-4.186, 0.023, -13.11], [-2.931, 3.667, -13.129], [-0.391, 0.771, -13.096], [-2.52, 2.908, -9.564], [-3.777, 0.727, -9.562], [-1.261, 5.087, -9.556], [-1.26, 0.727, -9.562], [-5.037, -1.454, -9.557], [-5.033, 2.907, -9.557], [-2.52, -1.451, -9.559], [-2.52, 2.908, -8.46], [-3.778, 0.725, -8.46], [-1.26, 5.087, -8.453], [-1.259, 0.726, -8.458], [-5.037, 2.907, -8.454], [-5.037, -1.454, -8.454], [-2.518, -1.454, -8.456], [-2.519, 1.453, -7.976], [-1.26, -0.726, -7.972], [-3.777, -0.728, -7.971], [-3.778, 3.634, -7.971], [-5.037, -2.908, -7.97], [-1.262, 3.632, -7.972], [-5.035, 1.452, -7.972], [-2.518, 1.454, -6.429], [-1.258, -0.725, -6.425], [-3.776, -0.726, -6.424], [-5.035, -2.906, -6.423], [-5.033, 1.454, -6.424], [-3.776, 3.636, -6.424], [-1.261, 3.634, -6.424], [-5.034, -4.361, -5.909], [-1.26, 2.18, -5.908], [-3.774, 2.182, -5.908], [-3.775, -2.18, -5.906], [-2.517, 4.363, -5.907], [-5.036, -0.001, -5.908], [-2.517, 0.002, -5.909], [-3.778, -2.181, -4.366], [-1.26, 2.181, -4.366], [-3.776, 2.182, -4.366], [-6.293, 2.18, -4.368], [-2.52, 4.362, -4.367], [-5.038, -0.002, -4.367], [-2.518, -0.002, -4.367], [-5.036, -1.456, -3.852], [-1.26, 5.087, -3.853], [-3.778, 0.726, -3.855], [-5.035, 2.907, -3.852], [-1.258, 0.726, -3.854], [-2.517, 2.909, -3.852], [-2.519, -1.454, -3.852], [-5.036, -1.454, -2.313], [-1.259, 5.088, -2.313], [-3.777, 0.727, -2.313], [-5.036, 2.907, -2.313], [-1.259, 0.727, -2.313], [-2.518, 2.907, -2.313], [-2.518, -1.454, -2.313], [-3.777, -0.727, -1.799], [-5.036, 1.454, -1.799], [-2.518, 1.454, -1.799], [-3.777, 3.634, -1.799], [-5.036, -2.907, -1.799], [-1.259, 3.634, -1.799], [-1.259, -0.727, -1.799], [-3.777, -0.727, -0.257], [-5.036, 1.454, -0.257], [-2.518, 1.454, -0.257], [-3.777, 3.634, -0.257], [-5.036, -2.907, -0.257], [-1.259, 3.634, -0.257], [-1.259, -0.727, -0.257], [-2.518, 0.0, 0.257], [-3.777, 2.18, 0.257], [-1.259, 2.18, 0.257], [-2.518, 4.361, 0.257], [-3.777, -2.18, 0.257], [-5.036, 0.0, 0.257], [-1.259, 6.541, 0.257], [-2.518, 0.0, 1.799], [-3.777, 2.18, 1.799], [-1.259, 2.18, 1.799], [-2.518, 4.361, 1.799], [-3.777, -2.18, 1.799], [-5.036, 0.0, 1.799], [-1.259, 6.541, 1.799], [-1.259, 0.727, 2.313], [-2.518, 2.907, 2.313], [-5.036, -1.454, 2.313], [-1.259, 5.088, 2.313], [-2.518, -1.454, 2.313], [-3.777, 0.727, 2.313], [-5.036, 2.907, 2.313], [-1.257, 0.73, 3.854], [-2.517, 2.906, 3.853], [-5.034, -1.452, 3.851], [-1.258, 5.088, 3.855], [-2.519, -1.453, 3.852], [-3.775, 0.726, 3.851], [-5.033, 2.909, 3.854], [-3.773, 3.635, 4.365], [-5.031, 1.454, 4.366], [-1.259, -0.726, 4.365], [-1.257, 3.632, 4.366], [-2.518, 1.454, 4.366], [-5.032, -2.904, 4.366], [-3.776, -0.726, 4.364], [-3.773, 3.634, 5.905], [-5.031, 1.454, 5.907], [-1.257, -0.726, 5.908], [-2.515, 1.453, 5.906], [-3.774, -0.726, 5.903], [-1.257, 3.634, 5.907], [-5.031, -2.905, 5.907], [-5.031, -4.36, 6.422], [-2.515, 4.361, 6.424], [-2.516, 0.0, 6.423], [-3.772, 2.181, 6.422], [-1.257, 2.18, 6.421], [-5.032, -0.0, 6.421], [-3.771, -2.178, 6.421], [-3.77, -2.181, 7.969], [-5.03, -0.002, 7.969], [-2.514, -0.001, 7.97], [-2.512, 4.36, 7.971], [-6.29, 2.18, 7.97], [-3.77, 2.18, 7.97], [-1.254, 2.179, 7.969], [-2.512, -1.455, 8.456], [-3.772, 0.726, 8.454], [-5.03, -1.456, 8.452], [-5.029, 2.905, 8.452], [-1.252, 5.088, 8.453], [-1.254, 0.726, 8.453], [-2.512, 2.906, 8.454], [-2.512, -1.455, 9.56], [-3.768, 0.724, 9.558], [-5.031, 2.908, 9.556], [-1.256, 5.084, 9.558], [-5.028, -1.453, 9.557], [-1.254, 0.724, 9.558], [-2.515, 2.908, 9.559], [-2.466, -1.563, 12.727], [-1.207, 2.118, 12.774], [-4.989, 1.347, 12.735], [-4.155, -3.0, 15.954], [-2.908, 0.655, 15.936], [-1.665, 4.279, 15.976], [-0.859, -0.052, 19.228], [-4.637, -0.762, 19.197], [-3.394, 2.845, 19.253], [-2.606, -1.485, 22.483], [-1.332, 2.149, 22.488], [-5.121, 1.402, 22.563]]}}, {"contact_face": "(111)", "contact_strains_percent": [-2.3, -2.3], "area_angstrom2": 38.4, "formula": "C126H14Ca15", "electron_barrier_eV": 3.77, "hole_barrier_eV": 1.53, "interface_energy_J_per_m2": -0.47, "k_mesh": [6, 6, 1], "largest_force_eV_per_angstrom": 0.13, "relaxation_settled": true, "thickest_mixed_layer_angstrom": 0.0, "contact_atoms": 15, "contact_atoms_over_3.6_angstrom_from_the_semiconductors": 15, "structure_from_the_learned_potential": {"lattice_angstrom": [[-1.259, 6.541, 0.0], [-5.035, -4.361, 0.0], [-0.74, -1.672, 37.99]], "species": ["Ca", "Ca", "Ca", "H", "H", "H", "H", "H", "H", "H", "C", "C", "C", "C", "C", "C", "C", "C", "C", "C", "C", "C", "C", "C", "C", "C", "C", "C", "C", "C", "C", "C", "C", "C", "C", "C", "C", "C", "C", "C", "C", "C", "C", "C", "C", "C", "C", "C", "C", "C", "C", "C", "C", "C", "C", "C", "C", "C", "C", "C", "C", "C", "C", "C", "C", "C", "C", "C", "C", "C", "C", "C", "C", "C", "C", "C", "C", "C", "C", "C", "C", "C", "C", "C", "C", "C", "C", "C", "C", "C", "C", "C", "C", "C", "C", "C", "C", "C", "C", "C", "C", "C", "C", "C", "C", "C", "C", "C", "C", "C", "C", "C", "C", "C", "C", "C", "C", "C", "C", "C", "C", "C", "C", "C", "C", "C", "C", "C", "C", "C", "C", "C", "C", "C", "C", "C", "H", "H", "H", "H", "H", "H", "H", "Ca", "Ca", "Ca", "Ca", "Ca", "Ca", "Ca", "Ca", "Ca", "Ca", "Ca", "Ca"], "cartesian_positions_angstrom": [[-5.065, 2.936, -12.582], [-2.552, 0.033, -12.59], [-1.29, 3.665, -12.593], [-5.03, -1.454, -9.554], [-1.259, 5.098, -9.554], [-2.517, -1.454, -9.553], [-2.524, 2.906, -9.554], [-1.256, 0.733, -9.553], [-3.781, 0.729, -9.553], [-5.036, 2.91, -9.547], [-5.038, -1.452, -8.448], [-1.26, 5.091, -8.447], [-2.52, -1.451, -8.447], [-2.52, 2.91, -8.447], [-1.262, 0.729, -8.446], [-3.778, 0.729, -8.446], [-5.037, 2.91, -8.44], [-1.261, 3.636, -7.968], [-3.779, -0.725, -7.967], [-1.261, -0.725, -7.967], [-2.519, 1.457, -7.967], [-3.778, 3.637, -7.966], [-5.036, 1.455, -7.966], [-5.038, -2.905, -7.966], [-1.261, 3.636, -6.42], [-1.262, -0.726, -6.419], [-3.778, -0.724, -6.419], [-2.519, 1.455, -6.419], [-5.037, -2.905, -6.419], [-5.038, 1.456, -6.418], [-3.78, 3.634, -6.418], [-2.52, 0.002, -5.906], [-6.298, 2.182, -5.907], [-1.261, 2.182, -5.907], [-2.521, 4.362, -5.907], [-3.778, 2.18, -5.906], [-5.038, 0.002, -5.907], [-3.778, -2.178, -5.906], [-2.519, 0.001, -4.365], [-1.26, 2.181, -4.366], [-0.002, 0.001, -4.365], [-3.779, -2.178, -4.365], [-2.521, 4.362, -4.366], [-3.778, 2.181, -4.366], [-5.036, 0.002, -4.366], [-5.038, -1.451, -3.853], [-1.261, 5.088, -3.854], [-3.777, 0.728, -3.853], [-5.037, 2.909, -3.853], [-1.26, 0.728, -3.853], [-2.519, 2.908, -3.854], [-2.52, -1.452, -3.853], [-5.036, -1.454, -2.313], [-1.259, 5.088, -2.313], [-3.777, 0.727, -2.313], [-5.036, 2.907, -2.313], [-1.259, 0.727, -2.313], [-2.518, 2.907, -2.313], [-2.518, -1.454, -2.313], [-3.777, -0.727, -1.799], [-5.036, 1.454, -1.799], [-2.518, 1.454, -1.799], [-3.777, 3.634, -1.799], [-5.036, -2.907, -1.799], [-1.259, 3.634, -1.799], [-1.259, -0.727, -1.799], [-3.777, -0.727, -0.257], [-5.036, 1.454, -0.257], [-2.518, 1.454, -0.257], [-3.777, 3.634, -0.257], [-5.036, -2.907, -0.257], [-1.259, 3.634, -0.257], [-1.259, -0.727, -0.257], [-2.518, 0.0, 0.257], [-3.777, 2.18, 0.257], [-1.259, 2.18, 0.257], [-2.518, 4.361, 0.257], [-3.777, -2.18, 0.257], [-5.036, 0.0, 0.257], [-1.259, 6.541, 0.257], [-2.518, 0.0, 1.799], [-3.777, 2.18, 1.799], [-1.259, 2.18, 1.799], [-2.518, 4.361, 1.799], [-3.777, -2.18, 1.799], [-5.036, 0.0, 1.799], [-1.259, 6.541, 1.799], [-1.259, 0.727, 2.313], [-2.518, 2.907, 2.313], [-5.036, -1.454, 2.313], [-1.259, 5.088, 2.313], [-2.518, -1.454, 2.313], [-3.777, 0.727, 2.313], [-5.036, 2.907, 2.313], [-1.261, 0.725, 3.854], [-2.519, 2.904, 3.853], [-5.038, -1.456, 3.853], [-1.261, 5.085, 3.853], [-2.52, -1.456, 3.853], [-3.779, 0.725, 3.853], [-5.038, 2.905, 3.853], [-2.52, 1.451, 4.366], [-5.038, 1.452, 4.366], [-1.261, 3.632, 4.366], [-3.778, 3.632, 4.366], [-1.261, -0.729, 4.366], [-3.779, -0.728, 4.366], [-5.037, -2.909, 4.366], [-2.52, 1.451, 5.907], [-5.041, 1.452, 5.907], [-1.262, 3.632, 5.907], [-5.039, -2.91, 5.907], [-3.779, 3.631, 5.907], [-1.262, -0.73, 5.907], [-3.781, -0.73, 5.907], [-1.262, 2.178, 6.42], [-6.298, 2.178, 6.42], [-3.78, 2.176, 6.419], [-5.039, -0.002, 6.419], [-3.779, -2.184, 6.42], [-2.52, 4.357, 6.42], [-2.521, -0.003, 6.418], [-3.78, 2.179, 7.967], [-1.262, 2.18, 7.968], [-5.04, -0.002, 7.967], [-5.039, -4.362, 7.968], [-2.521, -0.003, 7.965], [-3.781, -2.183, 7.968], [-2.521, 4.359, 7.969], [-1.262, 5.087, 8.448], [-3.78, 0.725, 8.441], [-5.038, 2.905, 8.447], [-2.522, 2.905, 8.447], [-5.039, -1.455, 8.446], [-2.522, -1.456, 8.445], [-1.263, 0.725, 8.446], [-3.779, 0.725, 9.548], [-1.258, 5.092, 9.555], [-5.033, 2.904, 9.554], [-2.519, 2.9, 9.554], [-2.527, -1.454, 9.552], [-5.039, -1.45, 9.553], [-1.265, 0.723, 9.552], [-3.711, 0.582, 12.568], [-2.449, 4.212, 12.558], [-4.969, -3.053, 12.538], [-3.276, -1.613, 15.744], [-5.794, 1.296, 15.742], [-2.013, 2.025, 15.747], [-5.376, -0.891, 18.985], [-1.6, -0.165, 18.98], [-4.116, 2.742, 18.98], [-2.449, 4.178, 22.219], [-3.712, 0.542, 22.213], [-4.971, -3.097, 22.219]]}, "structure_relaxed_in_r2scan": {"lattice_angstrom": [[-1.259, 6.541, 0.0], [-5.035, -4.361, 0.0], [-0.666, -1.65, 38.583]], "species": ["Ca", "Ca", "Ca", "H", "H", "H", "H", "H", "H", "H", "C", "C", "C", "C", "C", "C", "C", "C", "C", "C", "C", "C", "C", "C", "C", "C", "C", "C", "C", "C", "C", "C", "C", "C", "C", "C", "C", "C", "C", "C", "C", "C", "C", "C", "C", "C", "C", "C", "C", "C", "C", "C", "C", "C", "C", "C", "C", "C", "C", "C", "C", "C", "C", "C", "C", "C", "C", "C", "C", "C", "C", "C", "C", "C", "C", "C", "C", "C", "C", "C", "C", "C", "C", "C", "C", "C", "C", "C", "C", "C", "C", "C", "C", "C", "C", "C", "C", "C", "C", "C", "C", "C", "C", "C", "C", "C", "C", "C", "C", "C", "C", "C", "C", "C", "C", "C", "C", "C", "C", "C", "C", "C", "C", "C", "C", "C", "C", "C", "C", "C", "C", "C", "C", "C", "C", "C", "H", "H", "H", "H", "H", "H", "H", "Ca", "Ca", "Ca", "Ca", "Ca", "Ca", "Ca", "Ca", "Ca", "Ca", "Ca", "Ca"], "cartesian_positions_angstrom": [[-5.052, 2.925, -12.92], [-2.564, 0.022, -12.91], [-1.267, 3.673, -12.913], [-5.029, -1.451, -9.559], [-1.262, 5.092, -9.559], [-2.517, -1.457, -9.559], [-2.521, 2.902, -9.559], [-1.259, 0.731, -9.559], [-3.78, 0.727, -9.559], [-5.036, 2.906, -9.561], [-5.036, -1.454, -8.455], [-1.261, 5.087, -8.455], [-2.518, -1.453, -8.454], [-2.519, 2.906, -8.455], [-1.262, 0.726, -8.454], [-3.778, 0.725, -8.454], [-5.037, 2.907, -8.456], [-1.26, 3.633, -7.969], [-3.778, -0.728, -7.969], [-1.26, -0.727, -7.969], [-2.52, 1.453, -7.97], [-3.777, 3.634, -7.97], [-5.036, 1.452, -7.97], [-5.037, -2.908, -7.97], [-1.259, 3.634, -6.422], [-1.258, -0.726, -6.421], [-3.777, -0.727, -6.421], [-2.518, 1.454, -6.421], [-5.035, -2.908, -6.422], [-5.036, 1.454, -6.421], [-3.777, 3.635, -6.422], [-2.517, -0.001, -5.909], [-6.294, 2.18, -5.907], [-1.258, 2.18, -5.909], [-2.517, 4.361, -5.908], [-3.776, 2.181, -5.908], [-5.035, 0.0, -5.909], [-3.777, -2.181, -5.908], [-2.517, -0.0, -4.368], [-1.258, 2.18, -4.368], [0.001, -0.0, -4.367], [-3.777, -2.181, -4.367], [-2.517, 4.361, -4.368], [-3.777, 2.182, -4.367], [-5.036, 0.001, -4.368], [-5.035, -1.453, -3.854], [-1.258, 5.088, -3.853], [-3.776, 0.727, -3.855], [-5.036, 2.907, -3.853], [-1.257, 0.726, -3.854], [-2.516, 2.908, -3.854], [-2.517, -1.455, -3.854], [-5.036, -1.454, -2.313], [-1.259, 5.088, -2.313], [-3.777, 0.727, -2.313], [-5.036, 2.907, -2.313], [-1.259, 0.727, -2.313], [-2.518, 2.907, -2.313], [-2.518, -1.454, -2.313], [-3.777, -0.727, -1.799], [-5.036, 1.454, -1.799], [-2.518, 1.454, -1.799], [-3.777, 3.634, -1.799], [-5.036, -2.907, -1.799], [-1.259, 3.634, -1.799], [-1.259, -0.727, -1.799], [-3.777, -0.727, -0.257], [-5.036, 1.454, -0.257], [-2.518, 1.454, -0.257], [-3.777, 3.634, -0.257], [-5.036, -2.907, -0.257], [-1.259, 3.634, -0.257], [-1.259, -0.727, -0.257], [-2.518, 0.0, 0.257], [-3.777, 2.18, 0.257], [-1.259, 2.18, 0.257], [-2.518, 4.361, 0.257], [-3.777, -2.18, 0.257], [-5.036, 0.0, 0.257], [-1.259, 6.541, 0.257], [-2.518, 0.0, 1.799], [-3.777, 2.18, 1.799], [-1.259, 2.18, 1.799], [-2.518, 4.361, 1.799], [-3.777, -2.18, 1.799], [-5.036, 0.0, 1.799], [-1.259, 6.541, 1.799], [-1.259, 0.727, 2.313], [-2.518, 2.907, 2.313], [-5.036, -1.454, 2.313], [-1.259, 5.088, 2.313], [-2.518, -1.454, 2.313], [-3.777, 0.727, 2.313], [-5.036, 2.907, 2.313], [-1.258, 0.728, 3.854], [-2.517, 2.908, 3.854], [-5.035, -1.453, 3.854], [-1.259, 5.09, 3.855], [-2.517, -1.453, 3.854], [-3.776, 0.728, 3.854], [-5.035, 2.909, 3.854], [-2.517, 1.454, 4.367], [-5.034, 1.455, 4.367], [-1.258, 3.635, 4.368], [-3.776, 3.634, 4.368], [-1.259, -0.725, 4.368], [-3.775, -0.726, 4.367], [-5.035, -2.907, 4.367], [-2.516, 1.454, 5.908], [-5.034, 1.455, 5.908], [-1.258, 3.635, 5.909], [-5.034, -2.906, 5.908], [-3.775, 3.635, 5.909], [-1.258, -0.726, 5.908], [-3.775, -0.726, 5.908], [-1.257, 2.181, 6.42], [-6.293, 2.181, 6.419], [-3.775, 2.18, 6.422], [-5.033, 0.001, 6.421], [-3.775, -2.18, 6.42], [-2.517, 4.362, 6.42], [-2.517, 0.001, 6.422], [-3.775, 2.179, 7.971], [-1.257, 2.179, 7.969], [-5.034, -0.002, 7.97], [-5.034, -4.362, 7.968], [-2.517, -0.001, 7.971], [-3.775, -2.181, 7.969], [-2.517, 4.36, 7.969], [-1.258, 5.086, 8.454], [-3.775, 0.725, 8.457], [-5.035, 2.907, 8.454], [-2.515, 2.907, 8.454], [-5.034, -1.456, 8.454], [-2.516, -1.456, 8.455], [-1.256, 0.725, 8.454], [-3.776, 0.725, 9.564], [-1.255, 5.089, 9.56], [-5.031, 2.906, 9.56], [-2.515, 2.903, 9.56], [-2.519, -1.455, 9.561], [-5.035, -1.453, 9.56], [-1.259, 0.724, 9.56], [-3.777, 0.595, 12.812], [-2.465, 4.205, 12.811], [-5.047, -3.06, 12.807], [-3.312, -1.59, 16.0], [-5.813, 1.328, 15.987], [-2.043, 2.038, 16.004], [-5.361, -0.896, 19.227], [-1.587, -0.172, 19.204], [-4.088, 2.735, 19.216], [-2.434, 4.174, 22.475], [-3.683, 0.546, 22.458], [-4.942, -3.096, 22.466]]}}, {"contact_face": "(111)", "contact_strains_percent": [-4.1, -4.1], "area_angstrom2": 49.4, "formula": "C180H18Ca20", "electron_barrier_eV": 3.77, "hole_barrier_eV": 1.53, "interface_energy_J_per_m2": -0.45, "rough_electron_barriers_at_the_semiconductors_upper_and_lower_faces_from_the_field_in_its_middle_eV": [3.7, 3.84], "k_mesh": [4, 4, 1], "largest_force_eV_per_angstrom": 0.097, "relaxation_settled": true, "thickest_mixed_layer_angstrom": 0.0, "contact_atoms": 20, "contact_atoms_over_3.6_angstrom_from_the_semiconductors": 20, "structure_from_the_learned_potential": {"lattice_angstrom": [[7.553, 0.0, 0.0], [-3.777, 6.541, 0.0], [-1.989, -1.392, 39.977]], "species": ["Ca", "Ca", "Ca", "Ca", "H", "H", "H", "H", "H", "H", "H", "H", "H", "C", "C", "C", "C", "C", "C", "C", "C", "C", "C", "C", "C", "C", "C", "C", "C", "C", "C", "C", "C", "C", "C", "C", "C", "C", "C", "C", "C", "C", "C", "C", "C", "C", "C", "C", "C", "C", "C", "C", "C", "C", "C", "C", "C", "C", "C", "C", "C", "C", "C", "C", "C", "C", "C", "C", "C", "C", "C", "C", "C", "C", "C", "C", "C", "C", "C", "C", "C", "C", "C", "C", "C", "C", "C", "C", "C", "C", "C", "C", "C", "C", "C", "C", "C", "C", "C", "C", "C", "C", "C", "C", "C", "C", "C", "C", "C", "C", "C", "C", "C", "C", "C", "C", "C", "C", "C", "C", "C", "C", "C", "C", "C", "C", "C", "C", "C", "C", "C", "C", "C", "C", "C", "C", "C", "C", "C", "C", "C", "C", "C", "C", "C", "C", "C", "C", "C", "C", "C", "C", "C", "C", "C", "C", "C", "C", "C", "C", "C", "C", "C", "C", "C", "C", "C", "C", "C", "C", "C", "C", "C", "C", "C", "C", "C", "C", "C", "C", "C", "C", "C", "C", "C", "C", "C", "C", "C", "C", "C", "C", "C", "H", "H", "H", "H", "H", "H", "H", "H", "H", "Ca", "Ca", "Ca", "Ca", "Ca", "Ca", "Ca", "Ca", "Ca", "Ca", "Ca", "Ca", "Ca", "Ca", "Ca", "Ca"], "cartesian_positions_angstrom": [[2.094, 4.846, -14.592], [3.975, 1.592, -14.594], [0.197, 1.581, -14.587], [-1.689, 4.854, -14.604], [0.004, 4.359, -11.605], [-1.256, 6.545, -11.606], [5.031, 4.357, -11.607], [2.521, 4.36, -11.603], [3.78, 6.538, -11.607], [6.292, 2.185, -11.608], [1.264, 2.184, -11.606], [3.774, 2.187, -11.603], [5.043, 0.005, -11.606], [0.0, 4.361, -10.499], [2.517, 0.001, -10.499], [-2.517, 4.362, -10.499], [2.518, 4.362, -10.495], [5.037, 0.003, -10.499], [6.294, 2.181, -10.501], [3.778, 2.181, -10.495], [1.259, 2.182, -10.498], [7.554, 0.001, -10.5], [-1.258, 5.088, -10.02], [1.258, 5.09, -10.02], [5.036, 2.909, -10.019], [2.519, 2.908, -10.017], [3.777, 5.089, -10.019], [-0.0, 2.907, -10.019], [3.776, 0.727, -10.019], [1.259, 0.729, -10.017], [6.296, 0.728, -10.017], [-1.259, 5.087, -8.471], [5.036, 2.908, -8.471], [1.26, 5.088, -8.472], [3.778, 5.086, -8.472], [6.294, 0.727, -8.47], [1.26, 0.729, -8.469], [2.517, 2.907, -8.47], [0.002, 2.907, -8.471], [3.778, 0.727, -8.471], [0.001, 5.814, -7.958], [2.52, 5.814, -7.957], [-1.258, 3.633, -7.957], [-0.0, 1.453, -7.956], [3.776, 3.633, -7.957], [-2.518, 5.816, -7.958], [1.26, 3.635, -7.957], [2.52, 1.454, -7.956], [5.036, 1.454, -7.958], [2.519, 5.815, -6.417], [-1.258, 3.634, -6.417], [0.0, 1.454, -6.416], [0.001, 5.814, -6.417], [-2.518, 5.814, -6.418], [3.777, 3.635, -6.416], [1.258, 3.634, -6.417], [2.518, 1.452, -6.416], [5.036, 1.453, -6.417], [2.517, 4.361, -5.905], [5.036, -0.0, -5.905], [3.777, 2.18, -5.905], [2.518, -0.002, -5.904], [7.554, 0.0, -5.905], [6.295, 2.181, -5.905], [5.037, 4.361, -5.905], [1.259, 2.18, -5.904], [0.0, 4.36, -5.906], [3.776, 2.181, -4.365], [5.035, 0.001, -4.365], [2.518, 4.361, -4.365], [-0.0, 0.0, -4.365], [-1.259, 2.181, -4.365], [1.26, 2.18, -4.364], [2.519, 0.001, -4.364], [-2.518, 4.36, -4.364], [-0.0, 4.362, -4.366], [5.035, 2.907, -3.852], [3.777, 5.088, -3.852], [6.294, 0.727, -3.852], [0.0, 2.908, -3.853], [-1.259, 5.088, -3.852], [1.259, 0.727, -3.852], [2.518, 2.908, -3.852], [1.259, 5.088, -3.852], [3.777, 0.728, -3.851], [5.036, 2.907, -2.313], [3.777, 5.088, -2.313], [6.294, 0.727, -2.313], [0.0, 2.907, -2.313], [-1.259, 5.088, -2.313], [1.259, 0.727, -2.313], [2.518, 2.907, -2.313], [1.259, 5.088, -2.313], [3.777, 0.727, -2.313], [-1.259, 3.634, -1.799], [-2.518, 5.814, -1.799], [0.0, 1.454, -1.799], [1.259, 3.634, -1.799], [0.0, 5.814, -1.799], [2.518, 1.454, -1.799], [3.777, 3.634, -1.799], [2.518, 5.814, -1.799], [5.036, 1.454, -1.799], [-1.259, 3.634, -0.257], [-2.518, 5.814, -0.257], [0.0, 1.454, -0.257], [1.259, 3.634, -0.257], [0.0, 5.814, -0.257], [2.518, 1.454, -0.257], [3.777, 3.634, -0.257], [2.518, 5.814, -0.257], [5.036, 1.454, -0.257], [0.0, 4.361, 0.257], [-1.259, 6.541, 0.257], [1.259, 2.18, 0.257], [2.518, 4.361, 0.257], [1.259, 6.541, 0.257], [3.777, 2.18, 0.257], [5.036, 4.361, 0.257], [0.0, 0.0, 0.257], [-1.259, 2.18, 0.257], [0.0, 4.361, 1.799], [-1.259, 6.541, 1.799], [1.259, 2.18, 1.799], [2.518, 4.361, 1.799], [1.259, 6.541, 1.799], [3.777, 2.18, 1.799], [5.036, 4.361, 1.799], [0.0, 0.0, 1.799], [-1.259, 2.18, 1.799], [1.259, 5.088, 2.313], [3.777, 0.727, 2.313], [2.518, 2.907, 2.313], [3.777, 5.088, 2.313], [6.294, 0.727, 2.313], [5.036, 2.907, 2.313], [-1.259, 5.088, 2.313], [1.259, 0.727, 2.313], [0.0, 2.907, 2.313], [1.256, 5.086, 3.852], [3.772, 0.725, 3.852], [2.515, 2.905, 3.852], [3.774, 5.087, 3.852], [6.292, 0.727, 3.852], [5.033, 2.905, 3.852], [-1.262, 5.086, 3.852], [1.256, 0.725, 3.852], [-0.002, 2.906, 3.852], [1.257, 3.632, 4.364], [-1.261, 3.633, 4.365], [-0.003, 5.813, 4.364], [3.774, 3.632, 4.366], [2.514, 5.814, 4.364], [-2.52, 5.812, 4.366], [-0.002, 1.453, 4.363], [5.031, 1.451, 4.365], [2.515, 1.451, 4.366], [2.512, 5.814, 5.906], [3.769, 3.633, 5.907], [1.254, 3.633, 5.906], [-1.265, 3.634, 5.907], [-0.007, 5.814, 5.906], [-2.524, 5.813, 5.907], [-0.008, 1.453, 5.905], [2.512, 1.454, 5.908], [5.029, 1.452, 5.907], [2.512, 4.361, 6.419], [-2.525, 4.359, 6.419], [-1.266, 2.18, 6.421], [-1.266, 6.541, 6.42], [1.252, 2.179, 6.419], [3.771, 2.18, 6.419], [-0.005, 4.36, 6.42], [1.254, 6.539, 6.42], [-3.782, 6.54, 6.42], [-0.005, 4.361, 7.967], [3.771, 2.18, 7.967], [1.256, 2.18, 7.967], [-2.521, 4.361, 7.967], [1.255, 6.542, 7.968], [2.511, 4.362, 7.966], [-1.263, 6.542, 7.967], [-1.264, 2.182, 7.97], [-0.005, -0.0, 7.967], [2.514, 2.908, 8.444], [-0.003, 2.907, 8.446], [5.029, 2.908, 8.445], [1.254, 5.088, 8.446], [3.772, 5.087, 8.44], [6.29, 0.727, 8.446], [-1.263, 5.089, 8.446], [1.254, 0.726, 8.444], [3.772, 0.726, 8.447], [2.519, 2.915, 9.553], [0.004, 2.914, 9.553], [1.261, 5.089, 9.554], [5.026, 2.913, 9.554], [6.289, 0.722, 9.553], [3.773, 5.084, 9.549], [-1.263, 5.089, 9.554], [3.774, 0.731, 9.555], [1.259, 0.722, 9.552], [5.8, 2.422, 12.465], [0.138, 5.692, 12.467], [2.034, 2.427, 12.479], [3.915, 5.684, 12.48], [3.912, 3.52, 15.68], [5.798, 0.25, 15.672], [0.133, 3.52, 15.678], [2.023, 0.25, 15.686], [2.005, 4.582, 18.925], [3.895, 1.309, 18.936], [-1.77, 4.581, 18.913], [0.117, 1.311, 18.915], [0.112, 5.645, 22.167], [2.0, 2.373, 22.16], [3.888, 5.646, 22.164], [5.778, 2.373, 22.162]]}, "structure_relaxed_in_r2scan": {"lattice_angstrom": [[7.553, 0.0, 0.0], [-3.777, 6.541, 0.0], [-1.986, -1.372, 40.491]], "species": ["Ca", "Ca", "Ca", "Ca", "H", "H", "H", "H", "H", "H", "H", "H", "H", "C", "C", "C", "C", "C", "C", "C", "C", "C", "C", "C", "C", "C", "C", "C", "C", "C", "C", "C", "C", "C", "C", "C", "C", "C", "C", "C", "C", "C", "C", "C", "C", "C", "C", "C", "C", "C", "C", "C", "C", "C", "C", "C", "C", "C", "C", "C", "C", "C", "C", "C", "C", "C", "C", "C", "C", "C", "C", "C", "C", "C", "C", "C", "C", "C", "C", "C", "C", "C", "C", "C", "C", "C", "C", "C", "C", "C", "C", "C", "C", "C", "C", "C", "C", "C", "C", "C", "C", "C", "C", "C", "C", "C", "C", "C", "C", "C", "C", "C", "C", "C", "C", "C", "C", "C", "C", "C", "C", "C", "C", "C", "C", "C", "C", "C", "C", "C", "C", "C", "C", "C", "C", "C", "C", "C", "C", "C", "C", "C", "C", "C", "C", "C", "C", "C", "C", "C", "C", "C", "C", "C", "C", "C", "C", "C", "C", "C", "C", "C", "C", "C", "C", "C", "C", "C", "C", "C", "C", "C", "C", "C", "C", "C", "C", "C", "C", "C", "C", "C", "C", "C", "C", "C", "C", "C", "C", "C", "C", "C", "C", "H", "H", "H", "H", "H", "H", "H", "H", "H", "Ca", "Ca", "Ca", "Ca", "Ca", "Ca", "Ca", "Ca", "Ca", "Ca", "Ca", "Ca", "Ca", "Ca", "Ca", "Ca"], "cartesian_positions_angstrom": [[2.104, 4.867, -15.036], [3.994, 1.592, -15.035], [0.217, 1.595, -15.036], [-1.671, 4.866, -15.038], [0.002, 4.359, -11.615], [-1.259, 6.543, -11.615], [5.036, 4.363, -11.612], [2.519, 4.358, -11.615], [3.777, 6.538, -11.613], [6.291, 2.182, -11.615], [1.264, 2.184, -11.616], [3.776, 2.183, -11.614], [5.036, 0.0, -11.615], [0.001, 4.359, -10.511], [2.518, 0.001, -10.511], [-2.516, 4.362, -10.507], [2.518, 4.36, -10.51], [5.036, 0.001, -10.511], [6.294, 2.18, -10.51], [3.777, 2.18, -10.509], [1.259, 2.18, -10.511], [7.554, 0.0, -10.508], [-1.257, 5.089, -10.025], [1.259, 5.088, -10.026], [5.035, 2.908, -10.024], [2.518, 2.907, -10.024], [3.776, 5.087, -10.024], [0.0, 2.906, -10.024], [3.776, 0.726, -10.023], [1.259, 0.728, -10.022], [6.294, 0.727, -10.023], [-1.258, 5.087, -8.476], [5.036, 2.908, -8.476], [1.259, 5.087, -8.477], [3.778, 5.088, -8.476], [6.296, 0.727, -8.474], [1.259, 0.726, -8.474], [2.519, 2.907, -8.476], [0.0, 2.908, -8.475], [3.777, 0.729, -8.474], [0.001, 5.815, -7.966], [2.518, 5.814, -7.965], [-1.259, 3.634, -7.963], [0.0, 1.455, -7.962], [3.777, 3.635, -7.963], [-2.516, 5.814, -7.962], [1.26, 3.634, -7.964], [2.517, 1.454, -7.962], [5.037, 1.454, -7.963], [2.519, 5.815, -6.423], [-1.257, 3.636, -6.421], [0.001, 1.454, -6.42], [0.002, 5.816, -6.424], [-2.516, 5.815, -6.42], [3.777, 3.635, -6.421], [1.26, 3.636, -6.422], [2.519, 1.454, -6.421], [5.036, 1.454, -6.422], [2.518, 4.362, -5.908], [5.037, 0.001, -5.91], [3.778, 2.182, -5.908], [2.52, 0.0, -5.908], [7.554, 0.0, -5.908], [6.295, 2.182, -5.909], [5.036, 4.361, -5.908], [1.26, 2.182, -5.908], [0.001, 4.363, -5.908], [3.777, 2.182, -4.366], [5.037, 0.001, -4.368], [2.519, 4.362, -4.367], [0.0, 0.002, -4.367], [-1.257, 2.181, -4.368], [1.26, 2.18, -4.367], [2.519, 0.002, -4.367], [-2.517, 4.361, -4.366], [0.0, 4.362, -4.366], [5.036, 2.907, -3.854], [3.777, 5.089, -3.854], [6.295, 0.728, -3.854], [0.001, 2.908, -3.854], [-1.259, 5.089, -3.854], [1.259, 0.727, -3.854], [2.517, 2.909, -3.854], [1.26, 5.089, -3.854], [3.779, 0.728, -3.854], [5.036, 2.907, -2.313], [3.777, 5.088, -2.313], [6.294, 0.727, -2.313], [0.0, 2.907, -2.313], [-1.259, 5.088, -2.313], [1.259, 0.727, -2.313], [2.518, 2.907, -2.313], [1.259, 5.088, -2.313], [3.777, 0.727, -2.313], [-1.259, 3.634, -1.799], [-2.518, 5.814, -1.799], [0.0, 1.454, -1.799], [1.259, 3.634, -1.799], [0.0, 5.814, -1.799], [2.518, 1.454, -1.799], [3.777, 3.634, -1.799], [2.518, 5.814, -1.799], [5.036, 1.454, -1.799], [-1.259, 3.634, -0.257], [-2.518, 5.814, -0.257], [0.0, 1.454, -0.257], [1.259, 3.634, -0.257], [0.0, 5.814, -0.257], [2.518, 1.454, -0.257], [3.777, 3.634, -0.257], [2.518, 5.814, -0.257], [5.036, 1.454, -0.257], [0.0, 4.361, 0.257], [-1.259, 6.541, 0.257], [1.259, 2.18, 0.257], [2.518, 4.361, 0.257], [1.259, 6.541, 0.257], [3.777, 2.18, 0.257], [5.036, 4.361, 0.257], [0.0, 0.0, 0.257], [-1.259, 2.18, 0.257], [0.0, 4.361, 1.799], [-1.259, 6.541, 1.799], [1.259, 2.18, 1.799], [2.518, 4.361, 1.799], [1.259, 6.541, 1.799], [3.777, 2.18, 1.799], [5.036, 4.361, 1.799], [0.0, 0.0, 1.799], [-1.259, 2.18, 1.799], [1.259, 5.088, 2.313], [3.777, 0.727, 2.313], [2.518, 2.907, 2.313], [3.777, 5.088, 2.313], [6.294, 0.727, 2.313], [5.036, 2.907, 2.313], [-1.259, 5.088, 2.313], [1.259, 0.727, 2.313], [0.0, 2.907, 2.313], [1.259, 5.087, 3.853], [3.777, 0.726, 3.853], [2.518, 2.907, 3.853], [3.777, 5.087, 3.853], [6.294, 0.726, 3.853], [5.035, 2.907, 3.853], [-1.258, 5.088, 3.853], [1.26, 0.726, 3.853], [0.0, 2.907, 3.853], [1.259, 3.634, 4.366], [-1.259, 3.634, 4.366], [0.001, 5.814, 4.367], [3.777, 3.634, 4.366], [2.518, 5.814, 4.367], [-2.518, 5.814, 4.366], [0.0, 1.453, 4.366], [5.035, 1.454, 4.367], [2.518, 1.453, 4.366], [2.515, 5.814, 5.908], [3.775, 3.633, 5.907], [1.256, 3.633, 5.907], [-1.261, 3.633, 5.907], [-0.002, 5.813, 5.908], [-2.519, 5.815, 5.907], [-0.002, 1.452, 5.907], [2.515, 1.452, 5.907], [5.034, 1.453, 5.908], [2.515, 4.36, 6.418], [-2.52, 4.361, 6.419], [-1.26, 2.18, 6.42], [-1.26, 6.54, 6.42], [1.256, 2.18, 6.42], [3.774, 2.179, 6.419], [-0.003, 4.36, 6.42], [1.256, 6.541, 6.42], [-3.779, 6.54, 6.42], [-0.002, 4.36, 7.969], [3.774, 2.179, 7.968], [1.255, 2.178, 7.969], [-2.52, 4.358, 7.968], [1.256, 6.54, 7.969], [2.514, 4.359, 7.967], [-1.261, 6.539, 7.969], [-1.263, 2.179, 7.968], [-0.003, -0.001, 7.968], [2.514, 2.906, 8.452], [-0.004, 2.906, 8.452], [5.032, 2.906, 8.456], [1.256, 5.086, 8.455], [3.774, 5.086, 8.451], [6.291, 0.725, 8.454], [-1.262, 5.086, 8.454], [1.257, 0.724, 8.454], [3.774, 0.726, 8.454], [2.518, 2.908, 9.557], [-0.002, 2.907, 9.558], [1.262, 5.084, 9.56], [5.029, 2.908, 9.561], [6.292, 0.723, 9.559], [3.773, 5.082, 9.557], [-1.265, 5.084, 9.56], [3.774, 0.729, 9.559], [1.257, 0.723, 9.56], [5.807, 2.406, 12.754], [0.142, 5.678, 12.75], [2.028, 2.406, 12.744], [3.917, 5.678, 12.742], [3.884, 3.511, 15.861], [5.773, 0.24, 15.867], [0.109, 3.511, 15.866], [1.995, 0.241, 15.86], [2.003, 4.582, 19.066], [3.891, 1.312, 19.064], [-1.774, 4.583, 19.073], [0.115, 1.312, 19.061], [0.127, 5.655, 22.287], [2.016, 2.385, 22.289], [3.903, 5.655, 22.285], [5.791, 2.385, 22.284]]}}], "run_times": ["structure search with the learned potential PET-MAD, 3 runs (155 to 218 atoms): 1,115 to 1,834 s each on 16 vCPUs (AMD EPYC).", "r²SCAN relaxation in our DFT code, 3 runs (155 to 218 atoms): 118 to 207 s each on 16 vCPUs (AMD EPYC, Intel Xeon).", "r²SCAN single point in our DFT code, 3 runs (155 to 218 atoms): 511 to 649 s each on 16 vCPUs (AMD EPYC, Intel Xeon)."]}